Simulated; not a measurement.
{"formula": "NiTi2S4", "space_group": "C2/m", "property": "relaxed structure and formation energy", "method": {"name": "r²SCAN", "program": "dft", "known_error": "On magnetic metals in our tests, it missed measured formation enthalpies by 0.08 eV per atom and volumes by 2% on average. Its competing phases and elements may have used any of our builds. Put on one zero, their energies agreed within 0.13 meV per atom in nine of ten, but about one magnetic run in fifty ended in another state."}, "notes": ["A learned potential took the relaxation's first steps, and DFT finished it. No distortion of lower symmetry was looked for, except any that an order of spins or orbitals brings, so the crystal may be unstable against one.", "The hull is built from a list of measured and predicted phases of these elements, in the same method. Most of those were relaxed by a learned potential and then loosely by DFT, which in a few left the potential's cell as it was.", "In our tests the cohesive energies of 22 transition metals missed by 0.4 eV per atom on average, and a compound carries its elements' errors in proportion.", "The states at the Fermi level are averaged over about 0.1 eV.", "A label such as S1 counts that element's sites, in the structure's order.", "A real form can lie above another if it is made at high pressure or temperature. DFT can also misrank two forms, as r²SCAN puts rutile above anatase, and hcp Co above bcc.", "Without a U, r²SCAN can turn an insulating sulfide or selenide with moments into a metal, as r²SCAN did GaV₄S₈ in our tests, though most such metals had no gap in HSE06 either.", "r²SCAN can give a metal moments that are too large, or that the real one lacks, and can choose the wrong order."], "values": {"formation_energy_eV_per_atom": -1.335, "energy_above_hull_meV_per_atom": 8, "cohesive_energy_eV_per_atom": 5.03, "band_gap_eV": 0.0, "states_at_fermi_level_per_eV_per_atom": 0.32, "unenhanced_sommerfeld_coefficient_mJ_per_K2_per_mol_of_atoms": 0.75, "density_g_per_cm3": 4.12, "volume_Å3_per_atom": 16.28, "magnetic_order": "ferrimagnetic", "kind_of_order_is_decided_in_this_method": true, "net_moment_μB_per_formula_unit": 0.18, "dimensions_of_bonding": 3, "is_polar": false, "nearest_neighbours_Å": {"Ni–S": 2.36, "Ti–S": 2.41}, "neighbours": {"Ni": "6 S (2 at 2.36 and 4 at 2.41 Å) and 2 Ti at 2.92 Å [NiS₆ octahedron]", "Ti": "6 S at 2.41 to 2.49 Å and 1 Ni at 2.92 Å [TiS₆ octahedron, angles 86 to 93°]", "S1": "1 Ni at 2.36 Å and 3 Ti (2 at 2.41 and 1 at 2.45 Å)", "S2": "2 Ni at 2.41 Å and 3 Ti (1 at 2.43 and 2 at 2.49 Å)"}, "shortest_distances_of_other_pairs_Å": {"Ti–Ti": 3.34, "Ni–Ni": 3.41}, "lowest_mixture_of_other_formulas": [{"formula": "NiTi3S6", "space_group": "R-3", "share_of_atoms": 0.714, "formation_energy_eV_per_atom": -1.395, "structure_is_from": "the Materials Project"}, {"formula": "NiTiS2", "space_group": "Pnma", "share_of_atoms": 0.286, "formation_energy_eV_per_atom": -1.189, "structure_is_by_analogy": true}], "energy_above_that_mixture_meV_per_atom": 2}, "structure": {"cell": {"a": 12.758, "b": 3.412, "c": 5.901, "beta": 117.48}, "sites": [["Ni", "2a", 0, 0, 0], ["Ti", "4i", 0.2575, 0, 0.2642], ["S", "4i", 0.1201, 0, 0.447], ["S", "4i", 0.3757, 0, 0.0382]], "relaxed_in": "r²SCAN", "before_relaxation": {"source": "a calculated one from the Materials Project", "space_group": "C2/m", "cell": {"a": 12.752, "b": 3.411, "c": 5.899, "beta": 117.44}, "sites": [["Ni", "2a", 0, 0, 0], ["Ti", "4i", 0.257, 0, 0.2637], ["S", "4i", 0.1201, 0, 0.4477], ["S", "4i", 0.3759, 0, 0.0381]]}}, "notes_on_the_results": {"notes": ["Through its 6 S, Ni shares faces with 2 Ti, edges with 2 Ni, and corners with 12 Ti. Through its 6 S, Ti shares a face with 1 Ni, edges with 6 Ti, and corners with 6 Ni.", "The formation energy is relative to ferromagnetic fcc Ni, ω-Ti (lower in r²SCAN than its usual form) and orthorhombic S₈.", "The crystal lies 8 meV per atom above another structure of this formula, one built by analogy with a form of NiZr₂S₄, in space group Cm. That structure has a formation energy of −1.343 eV per atom and 17.1 Å³ per atom, and is listed with 7 atoms in its primitive cell. On its own mesh of k-points, that structure's gap is zero in r²SCAN.", "The relaxed crystal is itself among the listed phases, one from the Materials Project, and the Materials Project or the COD lists a sample in its space group."]}, "run_times": {"relaxation_and_ground_state": ["r²SCAN single point, 11 runs: from 6 s (7 atoms, 384 k-points, light settings) to 56 s (14 atoms, 480 k-points, spin-polarised) on 4 vCPUs, summing to 4.0 min.", "r²SCAN single point, 9 runs (spin-polarised, light settings): from 5 s (7 atoms, 384 k-points) to 30 s (14 atoms, 192 k-points) on 16 vCPUs, summing to 1.8 min.", "r²SCAN relaxation (7 atoms, 384 k-points, spin-polarised, 7 steps): 50 s on 4 vCPUs (Intel Xeon 6975P-C).", "r²SCAN relaxation (14 atoms, 225 k-points, spin-polarised, 5 steps): 12 s on 16 vCPUs (AMD EPYC).", "r²SCAN single point (7 atoms, 384 k-points, spin-polarised, light settings): 36 s on 4 vCPUs (AMD EPYC 9R45).", "r²SCAN single point with band energies (7 atoms, 960 k-points, bands at 516 k-points, spin-polarised): 15 s on 16 vCPUs (AMD EPYC).", "Together these used 57 vCPU-minutes."]}}